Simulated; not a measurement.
{"formula": "LaPN2", "space_group": "C2/c", "property": "refractive index and optical absorption", "method": {"name": "r²SCAN by independent particles, moved to HSE06's gap, without excitons, local fields, phonons or spin–orbit coupling", "program": "dft", "known_error": "In our tests on 54 crystals with direct gaps over 1.2 eV, it missed the refractive index measured below the gap by 3% on average, while Abbe numbers were about a quarter too high, and absorption near the edge was often only half the measured."}, "notes": ["Local fields, which are strong in a molecule or a molecular ion, would lower the index most along its bonds, and can halve the birefringence. r²SCAN misplaces the f levels of La, so the transitions from or to them are unreliable.", "The onsets share the error of HSE06's gap. In our tests on 150 semiconductors to which it gave 1 to 4 eV, HSE06 missed the measured gap by 0.3 eV on average, and was up to about 1 eV too narrow in ionic ones.", "Coordinates of k are in the reciprocal axes of the conventional cell."], "values": {"refractive_index_at_long_wavelengths": 2.35, "electronic_permittivity": 5.54, "refractive_index_at_589_nm": 2.52, "refractive_index_at_589_nm_by_polarisation": {"at 57° from c": 2.26, "along b": 2.5, "at 31° from a": 2.76}, "birefringence_at_long_wavelengths": 0.405, "birefringence_at_589_nm": 0.5, "abbe_number": null, "onset_of_direct_absorption_at_1_per_μm_eV": 2.68, "onset_above_band_gap_eV": 0.86, "onset_of_direct_absorption_at_10_per_μm_eV": 2.99, "direct_absorption_at_589_nm_per_μm": 0, "efficiency_of_an_ideal_solar_cell_0.5_μm_thick_by_direct_absorption_percent": 5.9}, "structure": {"cell": {"a": 7.014, "b": 6.366, "c": 6.986, "beta": 116.06}, "sites": [["La", "4e", 0, 0.1502, 0.25], ["P", "4e", 0, 0.656, 0.25], ["N", "8f", 0.1208, 0.2094, 0.6435]], "relaxed_in": "r²SCAN", "starting_structure": "a calculated one from the Open Quantum Materials Database"}, "ground_state": {"method": "r²SCAN", "program": "dft", "energy_above_hull_meV_per_atom": 203, "magnetic_order": "none"}, "notes_on_the_results": {"notes": ["Every transition is moved up by 0.82 eV, which makes the least direct gap 2.58 eV, as in HSE06. The band gap in HSE06 is 1.82 eV, and without phonons nothing is absorbed between the two.", "The transition across r²SCAN's least direct gap, at a point near k = (0, 0.57, 0), is weak: its Kane energy 2|p|²/m is 0.06 eV, as a mean over polarisations. No transition at that point up to 3.0 eV higher has a mean Kane energy of 1 eV.", "Some polarisation reaches 1 per μm at 2.60 eV, and at 2.94 eV all of them do, a spread of 0.34 eV. The first polarisation lies nearly perpendicular to the bc plane and the last nearly perpendicular to the ab plane, 70° apart.", "Up to 10 eV, the mean ε₂, smoothed, has peaks of 3.3 at 3.2 eV, 5.2 at 4.9 eV and 6.8 at 6.6 eV.", "The mean index rises by 0.2005 from 656 to 486 nm, for an Abbe number of 7.6, which doesn't count, since the crystal absorbs at or near those wavelengths.", "Sunlight (AM1.5G) offers 19.2 mA/cm² above the band gap of 1.82 eV, of which a film 500 nm thick on a mirror, with no reflection at its front, absorbs 4.4 by direct transitions. With only the radiative loss of a perfect absorber with that gap, a film's efficiency would be 5.9%. With so indirect a gap a real film also absorbs with a phonon's help, as silicon does, and could be far more efficient.", "The remaining notes are on the crystal's structure and ground state.", "At its size, the gap in r²SCAN is typically 20 to 40% too narrow, by our tests, and can be under half the real one."]}, "run_times": {"this_property": ["HSE06 single point with band energies (8 atoms, 147 k-points, bands at 8 k-points): 19 s on 16 vCPUs (AMD EPYC).", "r²SCAN single point with independent-particle optics, 2 runs (8 atoms, 128 k-points): 19 s (1 k-point for the optics, 37 empty bands) and 6.6 min (53 empty bands) on 4 vCPUs (AMD EPYC).", "Together these used 33 vCPU-minutes."]}}